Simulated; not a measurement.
{"material": "amorphous Sb₂₁Te₄₇Se₃₂", "family": "infrared chalcogenide glasses", "design": {"base": "Te", "second": "Se", "second_percent": 32, "third": "Sb", "third_percent": 21, "fourth": null, "fourth_percent": 0}, "nominal_atomic_percent": {"Sb": 21.0, "Se": 32.0, "Te": 47.0}, "method": "One cell of this glass, which learned potentials quenched from the melt and DFT then relaxed. One cell's values scatter about the glass's. The melts were cooled under a load, which was chosen to bring six trial glasses near their measured densities. So fast a quench leaves more disorder than a real glass has, and the composition may really crystallise or unmix. VASP then calculated the cells in r²SCAN+rVV10 at one k-point, without spin. A cell counts as relaxed if no force is over 0.15 eV/Å. A learned potential proposes how the ions follow a strain or a field, and directions in which it slides are pinned. That can leave one cell's modulus a fifth too high. The moduli are Voigt's averages, an upper bound. Neighbours are counted within 0.4 Å of the sum of their covalent radii but not across four-membered rings, and their means are over the atoms. The mean bond length averages each kind of bond's median. The formation energy is from the elements' crystals and molecules, whose runs had their own cutoff and k-meshes, with no correction. The electrons' responses are plain r²SCAN's. The spectrum is of independent electrons on a finer mesh, with the empty bands raised by HSE06's shift. Tauc's line is fitted where α is 100,000 to 400,000 per cm. The index is at 1550 nm, from that spectrum alone. The index leaves out the defects' absorption, below the Tauc gap or under 0.25 eV in r²SCAN. A nearly gapless cell's index can be a fifth from the others'.", "check_against_measurements": {"summary": "Against measurements on chalcogenide films and glasses, this method's mean error, and its root-mean-square error in a change, were: density 3% low and 4% (32 cases, and 1 with no value); Young's modulus 14% low and 20% (32 cases); index 7% high and 11% (18 cases); dielectric constant κ 4% high and 24% (8 cases, and 2 with no value); Tauc gap 22% low and 29% (27 cases). Over amorphous materials of all sorts, they were 1% high and 2% for 50 bond lengths, and 1% high and 13% for 53 coordination numbers. Between like materials the Tauc gap did no better than predicting no change. There were too few cases to judge dielectric constant κ. No formation energy or thermal conductivity was compared.", "properties": {"density": {"bar": "met", "least_change_taken_as_resolved": "10%"}, "Young's modulus": {"bar": "missed, with an error in a change of 20%, against a bar of 13% and 44% for predicting no change", "least_change_taken_as_resolved": "22%"}, "refractive index": {"bar": "missed, with an error in a change of 11%, against a bar of 3.5% and 22% for predicting no change", "least_change_taken_as_resolved": "13%"}, "mean bond length": {"bar": "missed, with an error in a change of 2.7% among films, against a bar of 2% and 22% for predicting no change", "least_change_taken_as_resolved": "4%"}, "mean coordination number": {"bar": "missed, with an error in a change of 13% (15% among films), against a bar of 10% and 69% for predicting no change", "least_change_taken_as_resolved": "17%"}}, "failed": {"Tauc gap, between like materials": "an error in a change of 29%, against a bar of 9% and 24% for predicting no change"}}, "atoms_in_the_cell": {"Sb": 22, "Se": 33, "Te": 48}, "density_g_per_cm3": 5.506, "youngs_modulus_gpa": 18.918, "mean_coordination": 2.524, "mean_bond_length_angstrom": 2.755, "formation_energy_ev_per_atom": -0.022, "bulk_modulus_gpa": 17.05, "shear_modulus_gpa": 7.193, "failures": [], "structure_from_the_learned_potential": {"cubic_cell_side_angstrom": 14.956, "positions_angstrom": {"Sb": [[8.444, 2.326, 14.492], [6.452, 1.498, 2.689], [6.079, 11.85, 6.122], [5.042, 3.275, 6.882], [4.844, 12.658, 11.424], [6.392, 7.676, 10.034], [11.36, 8.085, 2.958], [10.966, 4.621, 4.704], [12.986, 4.738, 1.315], [8.715, 4.725, 9.802], [14.267, 11.062, 10.472], [8.397, 11.433, 10.139], [9.935, 8.193, 11.552], [5.337, 13.348, 0.515], [2.329, 11.353, 13.897], [2.722, 10.526, 4.42], [4.538, 5.353, 1.924], [0.227, 12.636, 5.308], [3.979, 8.622, 0.691], [4.875, 0.003, 8.754], [13.704, 8.472, 5.834], [2.89, 9.711, 9.124]], "Se": [[7.953, 0.133, 0.896], [6.556, 6.411, 5.371], [5.3, 0.746, 6.284], [5.28, 2.366, 9.656], [7.002, 12.899, 3.757], [3.09, 7.561, 2.854], [10.612, 10.757, 11.294], [6.398, 2.192, 12.885], [5.91, 3.188, 0.81], [13.99, 10.757, 13.082], [4.902, 6.42, 14.533], [3.338, 11.75, 1.35], [0.026, 8.4, 10.758], [4.359, 3.327, 4.206], [7.34, 13.118, 11.882], [14.584, 0.317, 4.736], [5.249, 10.757, 9.027], [11.046, 7.334, 5.423], [13.57, 0.188, 8.069], [5.044, 9.649, 5.142], [2.876, 12.925, 5.53], [9.072, 7.33, 9.031], [3.988, 14.268, 13.454], [7.425, 8.929, 12.064], [1.01, 10.005, 6.428], [10.567, 5.521, 2.13], [6.481, 5.292, 11.075], [4.626, 10.503, 12.942], [1.632, 8.895, 14.516], [1.838, 11.765, 10.413], [13.897, 12.789, 7.58], [9.71, 0.82, 12.648], [4.391, 14.876, 2.394]], "Te": [[7.829, 4.291, 6.331], [0.945, 1.336, 11.57], [9.369, 12.071, 3.309], [2.074, 1.949, 4.4], [7.838, 1.62, 10.854], [10.267, 1.887, 3.479], [2.947, 5.644, 9.716], [14.063, 13.31, 13.574], [7.889, 14.533, 7.652], [12.172, 4.686, 12.726], [2.842, 3.385, 12.318], [13.633, 3.147, 9.27], [3.942, 6.844, 7.39], [1.254, 5.166, 13.647], [13.706, 4.252, 4.063], [1.897, 5.942, 5.682], [7.517, 9.212, 0.686], [1.85, 2.691, 7.142], [8.41, 10.287, 6.708], [11.611, 13.696, 0.039], [12.79, 7.557, 9.762], [14.511, 9.964, 2.025], [11.511, 2.21, 1.049], [13.208, 14.381, 2.504], [10.428, 7.992, 14.617], [9.39, 5.114, 12.556], [14.441, 1.625, 14.043], [13.513, 14.077, 10.943], [12.052, 0.893, 5.98], [11.224, 10.782, 0.221], [14.277, 7.21, 2.904], [12.255, 9.653, 8.035], [12.648, 10.78, 3.978], [0.711, 13.3, 1.759], [9.793, 1.967, 7.518], [14.725, 6.193, 7.393], [7.277, 6.35, 2.948], [8.59, 11.543, 14.709], [11.868, 2.111, 11.312], [1.574, 1.19, 0.92], [13.021, 7.376, 13.963], [3.614, 7.865, 11.341], [1.998, 0.294, 8.526], [1.684, 4.241, 1.243], [8.398, 9.181, 3.35], [10.204, 12.257, 6.078], [11.508, 4.339, 7.914], [10.057, 13.482, 9.092]]}}, "structure_relaxed_by_dft": {"cubic_cell_side_angstrom": 15.097, "positions_angstrom": {"Sb": [[8.162, 2.558, 14.602], [6.216, 1.671, 2.837], [6.269, 11.812, 6.2], [5.067, 3.294, 6.905], [5.241, 12.864, 11.776], [6.618, 7.868, 9.675], [11.628, 8.058, 2.692], [10.941, 4.698, 4.645], [12.697, 4.201, 1.203], [8.579, 4.733, 9.822], [14.709, 11.55, 10.322], [8.601, 11.631, 10.326], [10.053, 8.254, 11.55], [5.641, 13.501, 0.809], [2.534, 11.553, 14.192], [2.821, 10.432, 4.402], [4.296, 5.215, 1.795], [0.427, 12.718, 5.248], [4.105, 8.663, 0.864], [4.855, 0.065, 8.886], [13.892, 8.379, 5.76], [3.137, 10.344, 9.17]], "Se": [[7.772, 0.349, 0.934], [6.512, 6.544, 5.497], [5.511, 0.772, 6.44], [5.109, 2.469, 9.713], [7.286, 13.221, 3.902], [3.186, 7.739, 3.056], [10.874, 10.753, 11.177], [6.148, 2.399, 12.968], [5.319, 2.959, 0.758], [14.286, 10.779, 12.832], [4.733, 6.426, 14.664], [3.609, 11.729, 1.469], [0.349, 8.076, 10.679], [4.284, 3.331, 4.263], [7.69, 12.893, 12.495], [14.829, 0.161, 5.003], [5.542, 11.181, 9.072], [11.189, 7.41, 5.207], [13.773, 14.97, 8.098], [5.256, 9.698, 5.093], [2.929, 12.72, 5.965], [9.076, 7.252, 8.855], [4.221, 14.235, 13.802], [7.574, 8.999, 11.857], [1.051, 9.714, 6.314], [10.524, 5.429, 2.077], [6.249, 5.52, 10.749], [4.729, 10.519, 13.052], [1.7, 9.108, 14.928], [2.132, 12.324, 10.591], [14.062, 12.709, 7.471], [9.485, 1.054, 12.855], [4.408, 14.864, 2.678]], "Te": [[7.788, 4.37, 6.215], [1.018, 1.564, 11.797], [9.671, 12.523, 3.35], [2.032, 1.808, 4.559], [7.626, 1.718, 10.978], [10.038, 1.822, 3.794], [2.162, 6.376, 9.717], [14.473, 13.283, 13.586], [8.403, 14.374, 7.379], [11.895, 4.593, 12.912], [2.697, 3.766, 12.38], [13.669, 3.201, 9.505], [3.726, 7.052, 7.515], [1.069, 5.43, 13.834], [13.687, 4.182, 3.927], [1.972, 5.901, 5.596], [7.42, 9.914, 0.923], [1.85, 2.538, 7.257], [8.712, 10.446, 6.881], [12.174, 13.765, 15.096], [13.157, 7.383, 9.73], [14.962, 9.948, 2.119], [11.084, 1.79, 1.259], [13.573, 14.525, 2.562], [10.098, 8.23, 14.569], [9.196, 5.214, 12.608], [14.817, 1.398, 14.301], [13.68, 14.195, 10.902], [11.974, 0.802, 5.998], [11.409, 10.818, 15.01], [14.505, 7.2, 2.912], [12.527, 9.472, 8.108], [12.846, 10.52, 4.027], [0.933, 13.412, 1.832], [10.041, 2.081, 7.576], [14.889, 5.854, 7.209], [7.331, 6.767, 3.084], [8.994, 12.158, 0.419], [11.738, 2.178, 11.381], [1.918, 0.855, 0.952], [12.739, 7.348, 14.481], [3.663, 8.477, 11.383], [2.033, 0.118, 8.587], [1.581, 4.261, 1.155], [8.68, 9.286, 3.343], [10.36, 12.683, 6.269], [11.63, 4.407, 7.976], [10.013, 14.017, 9.623]]}}, "run_times": ["melt and quench on a learned NEP in LAMMPS, and an anneal on PET-MAD-S 1.6, 6 runs (97 to 103 atoms): 945 to 1,050 s each on 4 vCPUs (AMD EPYC).", "r²SCAN+rVV10 relaxation in VASP, 6 runs (97 to 103 atoms): 849 to 3,079 s each on 16 vCPUs (AMD EPYC, Intel Xeon).", "r²SCAN response to a field in VASP, with no result, 3 runs: 92 to 167 s each on 16 vCPUs (AMD EPYC, Intel Xeon).", "r²SCAN+rVV10 elastic constants in VASP, 5 runs (97 to 103 atoms): 1,026 to 2,795 s each on 16 vCPUs (AMD EPYC, Intel Xeon).", "HSE06 levels in VASP, 4 runs (97 to 103 atoms): 219 to 372 s each on 16 vCPUs (AMD EPYC, Intel Xeon).", "r²SCAN optical spectrum in VASP, 4 runs (97 to 103 atoms): 832 to 1,245 s each on 16 vCPUs (AMD EPYC).", "r²SCAN response to a field in VASP (97 atoms): 2,485 s on 16 vCPUs (Intel Xeon).", "r²SCAN+rVV10 force constants in VASP (97 atoms): 989 s on 16 vCPUs (AMD EPYC).", "r²SCAN+rVV10 elastic constants in VASP, with no result: 1,732 s on 16 vCPUs (AMD EPYC)."]}